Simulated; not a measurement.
{"formula": "MgBeTe2", "space_group": "I-42d", "property": "orbital make-up of the electronic states", "method": {"name": "r²SCAN+rVV10, with Löwdin's projections of the states", "program": "our DFT code", "known_error": "In our tests on 61 crystals, our DFT code and VASP agreed within 0.05 eV on a centre and 1 point on a share nine times in ten, but another choice of orbitals often changes a share by 10 to 60% of itself, and typically moves a centre by 0.1 eV, or by 0.3 for an early metal's d and 0.7 for a metal's p."}, "notes": ["Our DFT code projects the states on free atoms' orbitals, made orthogonal by Löwdin's method, and our own script averages over energy, so counts and shares are approximate.", "A shell's centre is the mean energy of the middle 80% of its filled states, over all its element's atoms, and its marks are the means around their 10% and 90% points. Its count includes its share of the bonds, so a formally empty shell has one too.", "Energies are from the valence-band top, and states are counted down to −17 eV. A shell may have gaps between its marks, so its centre is a mean and needn't be a level. Weight in a distant band can pull a mark far out, and the centre too.", "The shares of the highest filled and the lowest empty state are means over any states that are degenerate with them. Those within 0.3 eV can differ, since a flatter band nearby can outweigh that state.", "These states are calculated without spin–orbit coupling, which would split Te 5p.", "The remaining notes are on the crystal's structure and ground state.", "The gap in r²SCAN+rVV10 is typically 20 to 30% too narrow, by our tests.", "With spin–orbit coupling a gap in r²SCAN+rVV10 is usually too narrow, so it needn't be nearer the real one than the gap without."], "caution": "Some of these results are doubtful; see the notes after them.", "values": {"filled_shells": {"Te 5s": {"electrons_per_atom": 1.6, "centre_eV": -10.55, "lower_mark_eV": -11.2, "upper_mark_eV": -8.8}, "Te 5p": {"electrons_per_atom": 4.7, "centre_eV": -2.04, "lower_mark_eV": -4.0, "upper_mark_eV": -0.6}}, "shares_within_0.3_eV_of_the_valence_band_top_percent": {"Te 5p": 93, "the rest": 7}, "shares_within_0.3_eV_of_the_conduction_band_bottom_percent": {"Te 5s": 8, "Te 5p": 4, "the rest": 87}, "shares_of_the_highest_filled_state_percent": {"Te 5p": 94, "the rest": 6}, "shares_of_the_lowest_empty_state_percent": {"Te 5s": 9, "Te 5p": 3, "the rest": 88}}, "structure": {"cell": {"a": 6.129, "c": 11.684}, "sites": [["Mg", "4a", 0, 0, 0], ["Be", "4b", 0, 0, 0.5], ["Te", "8d", 0.294, 0.25, 0.125]], "relaxed_in": "r²SCAN+rVV10", "starting_structure": "a calculated one, made by putting other elements into a structure from the Materials Project or the Crystallography Open Database and relaxing it with the learned potential PET-OMat"}, "ground_state": {"method": "r²SCAN+rVV10", "program": "our DFT code", "energy_above_hull_meV_per_atom": 38, "magnetic_order": "none"}, "notes_on_the_results": {"notes": ["The rest of the states lies in shells that aren't named, such as most elements' outer s, or in no orbital, as between the atoms. At the conduction-band bottom it is so large that the named shells are a poor description. Most metals' empty p shells aren't projected on, so their neighbours' counts and shares take in part of that weight."]}, "run_times": {"this_property": ["Our DFT code, r²SCAN+rVV10 single point with density of states (8 atoms, 5×5×5 k-mesh, 10×10×10 k-mesh for the density of states): 18 s on 16 vCPUs (AMD EPYC)."]}}